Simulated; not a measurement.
{"formula": "SrMgFe(PO4)2", "space_group": "P-1", "property": "dielectric response", "method": {"name": "r²SCAN+U (U = 2.5 eV on Fe) finite displacements for the vibrations and the Born charges, by forces and Berry phases, and HSE06 perturbation theory for the electronic permittivity, at 0 K, in its magnetic order", "program": "dft", "known_error": "In our tests of this method on magnetic insulators in which HSE06 gave a value, most of them with a U, the electronic permittivity was typically 5% from the measured one (12 crystals, whose mean errors reached 10%), and the static one typically 7% (15, many measured at room temperature, whose mean errors reached 21%)."}, "notes": ["Perturbation theory here doesn't take r²SCAN with spin, so the electronic permittivity is HSE06's, on the same structure.", "The indices and the reflectance, at normal incidence, hold well below the gap and above the vibrations, and the polarisability is by Clausius and Mossotti's relation. A single permittivity is a mean over directions, and the single index and the reflectance follow from the mean electronic permittivity. The principal indices are listed lowest first, and the birefringence is their spread.", "Tensors have x along a and y in the plane of a and b, and a Born tensor is that of the atom at its site's listed position, with a row for each direction of the field. An element's sites are numbered in the structure's order.", "The listed frequencies are harmonic, at Γ and transverse, with each degenerate set given once. Stability away from Γ wasn't calculated.", "The remaining notes are on the crystal's structure and ground state.", "In our tests on oxides, the gap in r²SCAN with a U missed measured ones by 0.5 eV on average, and was about as often too wide as too narrow.", "r²SCAN+U can choose the wrong magnetic order, or give one to a crystal that really has none."], "structure": {"cell": {"a": 5.528, "b": 6.667, "c": 9.347, "alpha": 109.94, "beta": 101.43, "gamma": 98.19}, "sites": [["Sr", "2i", 0.2441, 0.2013, 0.4461], ["Mg", "2i", 0.4978, 0.4084, 0.1498], ["Fe", "2i", 0.1318, 0.8448, 0.0557], ["P", "2i", 0.1123, 0.5774, 0.2671], ["P", "2i", 0.3414, 0.026, 0.8009], ["O", "2i", 0.117, 0.9493, 0.8606], ["O", "2i", 0.1251, 0.416, 0.1039], ["O", "2i", 0.1483, 0.4778, 0.7036], ["O", "2i", 0.1662, 0.8096, 0.2696], ["O", "2i", 0.2486, -0.0025, 0.63], ["O", "2i", 0.3321, 0.5469, 0.3818], ["O", "2i", 0.4577, 0.1138, 0.1825], ["O", "2i", 0.4794, 0.2683, 0.913]], "relaxed_in": "r²SCAN+U (U = 2.5 eV on Fe)", "starting_structure": "a calculated one from the Materials Project"}, "values": {"static_permittivity": 9.57, "electronic_permittivity": 2.8, "ionic_permittivity": 6.77, "refractive_index": 1.67, "principal_refractive_indices": [1.658, 1.677, 1.69], "birefringence": 0.032, "reflectance_below_the_gap": 0.064, "electronic_polarisability_Å3_per_formula_unit": 13.9, "static_permittivity_tensor": [[10.8, -0.03, -2.0], [-0.03, 8.31, -0.22], [-2.0, -0.22, 9.61]], "electronic_permittivity_tensor": [[2.82, 0.03, 0.03], [0.03, 2.81, -0.02], [0.03, -0.02, 2.78]], "born_charges_e": [{"site": "Sr", "mean": 2.62, "tensor": [[2.39, 0.11, 0], [0.1, 2.61, 0.11], [0.09, 0.04, 2.85]]}, {"site": "Mg", "mean": 2.17, "tensor": [[2.3, -0.13, 0.03], [0, 2.29, 0.13], [-0.09, 0.05, 1.93]]}, {"site": "Fe", "mean": 2.28, "tensor": [[2.29, 0.18, 0.13], [0.24, 2.25, -0.2], [0.24, 0.03, 2.31]]}, {"site": "P1", "mean": 3.38, "tensor": [[3.36, 0, 0.17], [-0.26, 3.59, 0.27], [-0.06, -0.19, 3.18]]}, {"site": "P2", "mean": 3.43, "tensor": [[3.78, 0.27, 0.19], [0.22, 3.13, -0.17], [0, -0.18, 3.39]]}, {"site": "O1", "mean": -1.81, "tensor": [[-2.26, -0.38, 0.4], [-0.31, -1.65, 0.48], [0.37, 0.29, -1.54]]}, {"site": "O2", "mean": -1.75, "tensor": [[-1.46, -0.04, 0], [-0.04, -1.62, -0.75], [0.12, -0.52, -2.18]]}, {"site": "O3", "mean": -1.67, "tensor": [[-2.33, -0.25, 0.08], [-0.22, -1.33, -0.13], [0.2, -0.02, -1.36]]}, {"site": "O4", "mean": -1.75, "tensor": [[-1.17, -0.08, 0.06], [-0.03, -2.58, 0.04], [0.06, 0.14, -1.5]]}, {"site": "O5", "mean": -1.68, "tensor": [[-1.4, -0.06, -0.18], [-0.07, -1.34, 0.43], [-0.14, 0.44, -2.31]]}, {"site": "O6", "mean": -1.74, "tensor": [[-1.81, 0.18, -0.5], [0.2, -1.6, 0.14], [-0.55, 0.3, -1.81]]}, {"site": "O7", "mean": -1.73, "tensor": [[-2.1, 0.33, -0.15], [0.32, -1.8, 0.09], [-0.12, 0.04, -1.29]]}, {"site": "O8", "mean": -1.74, "tensor": [[-1.59, -0.12, -0.23], [-0.16, -1.95, -0.44], [-0.11, -0.42, -1.67]]}], "infrared_active_frequencies_cm-1": [72, 97, 129, 140, 161, 168, 183, 199, 206, 221, 230, 242, 255, 267, 292, 327, 348, 365, 427, 445, 479, 498, 545, 560, 567, 579, 602, 636, 908, 939, 967, 973, 990, 1062, 1084, 1096], "permittivity_that_each_adds": [0.69, 1.32, 0.2, 0.3, 0.75, 0.14, 0.08, 0.35, 0.04, 0.73, 0.1, 0.05, 0.17, 0.33, 0.14, 0.13, 0.12, 0.18, 0.03, 0.01, 0.03, 0.01, 0.03, 0.09, 0.05, 0.12, 0.03, 0.02, 0.04, 0.1, 0.05, 0.03, 0.1, 0.09, 0.06, 0.08], "other_optical_frequencies_cm-1": [76, 106, 110, 125, 132, 153, 155, 160, 175, 184, 196, 211, 218, 234, 244, 266, 278, 316, 335, 343, 365, 424, 441, 460, 486, 558, 567, 583, 592, 601, 633, 917, 941, 959, 993, 1013, 1066, 1083, 1146], "highest_polar_longitudinal_frequency_cm-1": 1170}, "ground_state": {"method": "r²SCAN+U", "program": "dft", "energy_above_hull_meV_per_atom": 8, "magnetic_order": "antiferromagnetic"}, "notes_on_the_results": {"notes": ["Of the 6.77 that the ions add to the mean permittivity, 1.32 comes from the vibration at 97 cm⁻¹ (kinetic energy 59% Sr and 25% O), 0.75 from that at 161 cm⁻¹ (49% Sr and 32% O) and 0.73 from that at 221 cm⁻¹ (44% O, 33% Mg and 13% P). The lowest vibration that adds 0.1 or more is at 72 cm⁻¹ (54% O, 18% Mg and 13% Sr), and adds 0.69. The polar vibrations' mean frequency, weighted by what each adds and taken over inverse squares, is 133 cm⁻¹.", "The lowest optical vibration's kinetic energy is 54% O, 18% Mg and 13% Sr, and the highest one's 57% O and 43% P.", "The structure's symmetry forbids piezoelectricity.", "For comparison, the crystal was relaxed again and calculated wholly in PBEsol, with a U of 3.5 eV on Fe. Its volume there is 0.6% smaller. Its gap on the k-mesh is then 3.13 eV. That gives a mean electronic permittivity of 3.09 and a static one of 10.1, with the lowest vibration at 75 cm⁻¹. That relaxation, and any run in PBEsol with phonons or Berry phases, count in this record's times, but not in its values."]}, "run_times": {"this_property": ["r²SCAN+U finite-difference Γ-point phonons with their ground state (52 atoms, 3×3×3 k-mesh, spin-polarised): 45 min on 16 vCPUs (AMD EPYC).", "r²SCAN+U single point with Berry-phase polarisation, 79 runs (52 atoms, 3×3×3 k-mesh, spin-polarised): 23 s to 2.2 min each on 16 vCPUs, summing to 84 min.", "HSE06 single point (52 atoms, 8 k-points, spin-polarised): 26 min on 16 vCPUs (Intel Xeon).", "HSE06 DFPT permittivity and Born charges with their ground state (52 atoms, 8 k-points, further k-points of its own for the field's response, spin-polarised): 22 min on 32 vCPUs (AMD EPYC).", "PBEsol+U single point, 3 runs (52 atoms, spin-polarised): from 15 s (3×3×3 k-mesh) to 37 s (60 k-points) on 16 vCPUs (AMD EPYC), summing to 69 s.", "PBEsol+U search for the lowest filling of the orbitals (52 atoms, 8 k-points, spin-polarised, light settings): 65 s on 16 vCPUs (AMD EPYC).", "PBEsol+U relaxation (52 atoms, 3×3×3 k-mesh, spin-polarised, 6 steps): 34 s on 16 vCPUs (AMD EPYC).", "PBEsol+U single point with band energies, 2 runs (52 atoms, 60 k-points, spin-polarised): 38 s (bands at 7 k-points) and 1.9 min (bands at 106 k-points) on 16 vCPUs (AMD EPYC).", "PBEsol+U DFPT Γ-point phonons, permittivity and Born charges with their ground state (52 atoms, 3×3×3 k-mesh, spin-polarised): 9.6 h on 16 vCPUs (AMD EPYC).", "Together these used 208 vCPU-hours."]}}